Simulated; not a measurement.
{"formula": "SrMn2V2O8", "space_group": "I4_1cd", "property": "band gap and magnetic moments under pressure", "method": {"name": "r²SCAN+U (U = 1.7 eV on Mn and 1 eV on V), from cells of slightly less and more volume with the shape and atoms relaxed, at 0 K", "program": "dft", "known_error": "In our tests of r²SCAN on nine mostly stiff crystals without moments, the gap's dE/d ln V was on average 1.0 eV from the measured one and its dE/dP 7 meV per GPa, though a soft crystal's error per GPa can be many times that, and those tests say nothing of a magnet's slopes."}, "notes": ["The remaining notes are on the crystal's structure and ground state.", "In our tests on oxides of divalent Mn or Ni, the gap in r²SCAN with a U was mostly too narrow, by up to 1.8 eV.", "r²SCAN+U can choose the wrong magnetic order, or give one to a crystal that really has none."], "structure": {"cell": {"a": 12.437, "c": 8.671}, "sites": [["Sr", "8a", 0, 0, 0], ["Mn", "16b", 0.1675, 0.17, 0.2961], ["V", "16b", 0.0785, 0.264, 0.9284], ["O", "16b", 0.0014, 0.1757, 0.3349], ["O", "16b", 0.0025, 0.3582, 0.5156], ["O", "16b", 0.1537, 0.1865, 0.0548], ["O", "16b", 0.1563, 0.3321, 0.794]], "relaxed_in": "r²SCAN+U (U = 1.7 eV on Mn and 1 eV on V)", "starting_structure": "a calculated one from the Materials Project"}, "values": {"gap_slope_with_pressure_meV_per_GPa": -50.3, "gap_slope_with_log_volume_eV": 4.12, "least_direct_gap_slope_with_log_volume_eV": 4.02, "log_moment_slope_with_log_volume": 0.12, "hydrostatic_bulk_modulus_GPa": 81.9}, "ground_state": {"method": "r²SCAN+U", "program": "dft", "energy_above_hull_meV_per_atom": 0, "band_gap_eV": 2.42, "magnetic_order": "antiferromagnetic"}, "notes_on_the_results": {"notes": ["With 2% less and more volume (steps of 0.02 in ln V), and the shape and atoms relaxed, in the same magnetic order, the pressure changes by +1.70 and −1.58 GPa, which is a bulk modulus of 81.9 GPa. Each 1% of volume changes a by 0.31% and c by 0.38%.", "The r²SCAN+U gap changes by −81 meV when squeezed and by +84 meV when stretched, so dE/d ln V is 4.12 eV and dE/dP is −50.3 meV per GPa.", "The least direct gap changes by −79 meV when squeezed and by +82 meV when stretched, so its dE/d ln V is 4.02 eV and its dE/dP is −49.1 meV per GPa.", "The integral of the spin density's size, which is 0.74 μB per atom, changes by −0.25% when squeezed and by +0.24% when stretched, so d ln m/d ln V is 0.12."]}, "run_times": {"this_property": ["r²SCAN+U relaxation in a fixed cell, 5 runs (52 atoms, 81 k-points, spin-polarised): from 2.1 min (1 step) to 4.2 min (4 steps) on 16 vCPUs (AMD EPYC), summing to 17 min.", "r²SCAN+U single point with band energies, 3 runs (52 atoms, 81 k-points, bands at 15 k-points, spin-polarised): 1.7 to 2.3 min each on 16 vCPUs (AMD EPYC), summing to 5.7 min.", "Together these used 6.0 vCPU-hours."]}}